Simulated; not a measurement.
{"material": "ScGa₂ on Si(111)", "family": "metallic compounds on silicon and germanium", "design": {"semiconductor": "Si", "face": "(111)", "contact": "ScGa2"}, "name": "ScGa₂ on Si(111)", "semiconductor": "Si", "semiconductor_face": "(111)", "contact": "ScGa2", "contact_structure": "relaxed from COD 1523235", "contact_space_group": "Imma", "spin": "none, so any magnetic order is left out", "terminating_element": null, "segregated_element": null, "method": "Periodic cells of alternating semiconductor and contact, each with two interfaces and its own orientation of the contact, which takes the strain. The learned potential PET-MAD chose each cell's endings and arrangement. Our DFT code then relaxed all but the semiconductor's middle in r²SCAN (PAW, 480 eV). A barrier joins r²SCAN's Fermi level to the bulk's HSE06 band edges through the electrostatic potential in that middle, with spin–orbit coupling in the valence edge. It and the interface energy are means of the cell's two interfaces. The interface energy is against the bulk semiconductor and the strained contact, whose strain energy is the learned potential's, at the chemical potentials given, which are in the middle of any range that is left free, and against the pure element for any added atoms. That with no reservoir has each cell at the potentials that favour it least, of those that the two crystals allow. A relaxation has settled once its forces are under 0.12 eV/Å and the next step promises under 0.03 eV, or once they are under 0.35 eV/Å and two steps have gained under 0.03 eV.", "check_against_measurements": {"summary": "This method failed its comparison with measurements on such contacts. Against published barriers of 12 compound contacts on Si and Ge, half of them sputtered nitrides and most with one reading, it was 0.30 eV off (root mean square). The difference between two contacts was 0.36 eV off, which is worse than the 0.26 eV of predicting none, and had the right sign in only 7 of 18 pairs that differ by 0.2 eV or more. Three of the nitrides, including the worst miss, had an amorphous layer at the interface, which the calculation lacks, but it fails without them too. SiGe and interface energies are unchecked. So these values are this method's, and aren't known to be a real contact's.", "properties": {}}, "notes": ["every interface is clean and at 0 K; the search lets the outer 3 to 4 Å of each crystal mix, which for a reactive metal can take up most or all of the contact, as that may be only 11 Å thick", "the search is short and can miss the lowest arrangement, and the barriers have no image lowering or band bending", "the k-mesh is shifted to leave out the zone's centre, so states at a band's very edge aren't sampled; a negative barrier means that the Fermi level lies in the band, and its size is rough", "VASP supplied the band edges' small steps from the k-mesh to the true extrema, and the spin–orbit shift"], "caution": "Some of these results are doubtful; see the notes after them.", "electron_barrier_eV": 0.3, "hole_barrier_eV": 0.82, "hse06_band_gap_eV": 1.12, "interface_energy_J_per_m2": 0.3, "interface_energy_with_no_reservoir_J_per_m2": 1.08, "values_are": "means over the cells", "cells_without_a_result": 0, "barrier_standard_error_eV": 0.11, "barrier_standard_error_is": "from the difference between a cell's two interfaces", "chemical_potentials_against_the_elements_eV": {"Si": 0.0, "Sc": -0.96, "Ga": -0.48}, "cells": [{"contact_face": "(001)", "contact_strains_percent": [1.0, -5.9], "area_angstrom2": 51.3, "formula": "Ga24Sc19Si64", "electron_barrier_eV": 0.39, "hole_barrier_eV": 0.72, "interface_energy_J_per_m2": 0.04, "rough_electron_barriers_at_the_semiconductors_upper_and_lower_faces_from_the_field_in_its_middle_eV": [0.18, 0.61], "k_mesh": [4, 4, 1], "largest_force_eV_per_angstrom": 0.054, "relaxation_settled": true, "thickest_mixed_layer_angstrom": 1.7, "contact_atoms": 43, "contact_atoms_over_3.6_angstrom_from_the_semiconductors": 24, "structure_from_the_learned_potential": {"lattice_angstrom": [[7.693, 0.0, 0.0], [-3.846, 6.662, 0.0], [1.885, -1.119, 39.653]], "species": ["Ga", "Ga", "Ga", "Ga", "Sc", "Sc", "Sc", "Sc", "Si", "Si", "Si", "Si", "Sc", "Si", "Si", "Si", "Si", "Si", "Si", "Si", "Si", "Si", "Si", "Si", "Si", "Si", "Si", "Si", "Si", "Si", "Si", "Si", "Si", "Si", "Si", "Si", "Si", "Si", "Si", "Si", "Si", "Si", "Si", "Si", "Si", "Si", "Si", "Si", "Si", "Si", "Si", "Si", "Si", "Si", "Si", "Si", "Si", "Si", "Si", "Si", "Si", "Si", "Si", "Si", "Si", "Si", "Si", "Si", "Si", "Sc", "Sc", "Si", "Si", "Si", "Si", "Sc", "Sc", "Sc", "Sc", "Ga", "Ga", "Ga", "Ga", "Ga", "Ga", "Ga", "Ga", "Sc", "Sc", "Sc", "Sc", "Ga", "Ga", "Ga", "Ga", "Ga", "Ga", "Ga", "Ga", "Sc", "Sc", "Sc", "Sc", "Ga", "Ga", "Ga", "Ga"], "cartesian_positions_angstrom": [[2.318, 1.352, -13.336], [0.416, 4.643, -13.341], [2.638, 5.966, -13.247], [4.574, 2.616, -13.246], [-2.358, 5.293, -12.646], [-0.435, 1.96, -12.614], [2.452, 3.637, -11.23], [4.491, 0.371, -11.19], [-0.308, 4.421, -11.037], [1.756, 0.85, -11.032], [3.513, 6.327, -10.709], [5.311, 3.208, -10.709], [-0.022, 2.21, -9.512], [0.006, 6.668, -8.466], [1.993, 3.376, -8.34], [3.839, 6.587, -8.239], [5.703, 3.364, -8.238], [0.03, 4.496, -7.49], [1.983, 1.112, -7.491], [5.712, 1.078, -7.465], [3.825, 4.428, -7.42], [1.923, 1.11, -5.104], [0.0, 4.442, -5.104], [5.77, 1.11, -5.104], [3.846, 4.442, -5.104], [3.846, 2.221, -4.318], [1.923, 5.552, -4.318], [0.0, 2.221, -4.318], [-1.923, 5.552, -4.318], [3.846, 2.221, -1.963], [1.923, 5.552, -1.963], [0.0, 2.221, -1.963], [-1.923, 5.552, -1.963], [-1.923, 3.331, -1.178], [-3.846, 6.662, -1.178], [1.923, 3.331, -1.178], [0.0, 6.662, -1.178], [-1.923, 3.331, 1.178], [-3.846, 6.662, 1.178], [1.923, 3.331, 1.178], [0.0, 6.662, 1.178], [0.0, 4.442, 1.963], [1.923, 1.11, 1.963], [3.846, 4.442, 1.963], [5.77, 1.11, 1.963], [0.0, 4.442, 4.318], [1.923, 1.11, 4.318], [3.846, 4.442, 4.318], [5.77, 1.11, 4.318], [1.923, 5.552, 5.104], [3.846, 2.221, 5.104], [-1.923, 5.552, 5.104], [0.0, 2.221, 5.104], [3.85, 2.224, 7.45], [1.927, 5.555, 7.451], [-1.943, 5.541, 7.472], [-0.02, 2.209, 7.472], [1.915, 3.327, 8.189], [-0.009, 6.658, 8.189], [5.761, 3.327, 8.281], [-3.855, 6.658, 8.281], [1.971, 3.364, 10.533], [3.894, 0.033, 10.532], [5.699, 3.294, 10.66], [3.777, 6.626, 10.661], [0.04, 4.47, 11.257], [1.965, 1.14, 11.262], [5.687, 1.066, 11.615], [3.763, 4.398, 11.614], [0.081, 2.274, 12.777], [-1.84, 5.602, 12.777], [2.452, 1.419, 14.163], [0.53, 4.75, 14.168], [0.328, 0.192, 14.466], [-1.595, 3.524, 14.468], [5.224, 0.8, 14.527], [3.302, 4.13, 14.527], [0.471, 2.493, 16.06], [-1.453, 5.825, 16.06], [3.157, 1.819, 16.607], [1.234, 5.15, 16.608], [3.448, 6.428, 16.728], [5.37, 3.096, 16.729], [4.517, 4.825, 18.29], [6.441, 1.493, 18.29], [4.165, 0.179, 18.253], [2.242, 3.51, 18.253], [-0.471, 4.168, 18.946], [1.453, 0.838, 18.952], [2.402, 5.828, 20.068], [4.322, 2.495, 20.066], [-2.575, 5.169, 20.75], [-0.655, 1.844, 20.75], [1.62, 3.162, 20.754], [-0.297, 6.482, 20.754], [0.655, 4.819, 22.31], [2.573, 1.485, 22.288], [0.305, 0.173, 22.289], [-1.619, 3.504, 22.298], [3.372, 4.169, 22.995], [5.296, 0.836, 22.994], [-1.45, 5.818, 24.107], [0.466, 2.5, 24.107], [1.273, 5.177, 24.778], [3.171, 1.829, 24.737], [5.44, 3.141, 24.798], [3.541, 6.487, 24.777]]}, "structure_relaxed_in_r2scan": {"lattice_angstrom": [[7.693, 0.0, 0.0], [-3.846, 6.662, 0.0], [1.922, -1.105, 39.668]], "species": ["Ga", "Ga", "Ga", "Ga", "Sc", "Sc", "Sc", "Sc", "Si", "Si", "Si", "Si", "Sc", "Si", "Si", "Si", "Si", "Si", "Si", "Si", "Si", "Si", "Si", "Si", "Si", "Si", "Si", "Si", "Si", "Si", "Si", "Si", "Si", "Si", "Si", "Si", "Si", "Si", "Si", "Si", "Si", "Si", "Si", "Si", "Si", "Si", "Si", "Si", "Si", "Si", "Si", "Si", "Si", "Si", "Si", "Si", "Si", "Si", "Si", "Si", "Si", "Si", "Si", "Si", "Si", "Si", "Si", "Si", "Si", "Sc", "Sc", "Si", "Si", "Si", "Si", "Sc", "Sc", "Sc", "Sc", "Ga", "Ga", "Ga", "Ga", "Ga", "Ga", "Ga", "Ga", "Sc", "Sc", "Sc", "Sc", "Ga", "Ga", "Ga", "Ga", "Ga", "Ga", "Ga", "Ga", "Sc", "Sc", "Sc", "Sc", "Ga", "Ga", "Ga", "Ga"], "cartesian_positions_angstrom": [[2.301, 1.367, -13.346], [0.4, 4.649, -13.354], [2.619, 5.935, -13.242], [4.541, 2.606, -13.238], [-2.378, 5.281, -12.676], [-0.459, 1.946, -12.656], [2.435, 3.614, -11.216], [4.445, 0.34, -11.223], [-0.356, 4.36, -11.086], [1.703, 0.807, -11.069], [3.428, 6.338, -10.736], [5.266, 3.134, -10.735], [-0.026, 2.202, -9.516], [0.026, 6.663, -8.476], [1.992, 3.358, -8.338], [3.857, 6.592, -8.236], [5.707, 3.368, -8.24], [0.033, 4.492, -7.483], [2.001, 1.1, -7.478], [5.72, 1.08, -7.457], [3.821, 4.429, -7.421], [1.923, 1.11, -5.104], [0.0, 4.442, -5.104], [5.77, 1.11, -5.104], [3.846, 4.442, -5.104], [3.846, 2.221, -4.318], [1.923, 5.552, -4.318], [0.0, 2.221, -4.318], [-1.923, 5.552, -4.318], [3.846, 2.221, -1.963], [1.923, 5.552, -1.963], [0.0, 2.221, -1.963], [-1.923, 5.552, -1.963], [-1.923, 3.331, -1.178], [-3.846, 6.662, -1.178], [1.923, 3.331, -1.178], [0.0, 6.662, -1.178], [-1.923, 3.331, 1.178], [-3.846, 6.662, 1.178], [1.923, 3.331, 1.178], [0.0, 6.662, 1.178], [0.0, 4.442, 1.963], [1.923, 1.11, 1.963], [3.846, 4.442, 1.963], [5.77, 1.11, 1.963], [0.0, 4.442, 4.318], [1.923, 1.11, 4.318], [3.846, 4.442, 4.318], [5.77, 1.11, 4.318], [1.923, 5.552, 5.104], [3.846, 2.221, 5.104], [-1.923, 5.552, 5.104], [0.0, 2.221, 5.104], [3.848, 2.214, 7.448], [1.924, 5.546, 7.448], [-1.949, 5.536, 7.471], [-0.026, 2.204, 7.471], [1.912, 3.319, 8.199], [-0.011, 6.65, 8.199], [5.751, 3.32, 8.28], [-3.866, 6.65, 8.28], [1.988, 3.359, 10.542], [3.91, 0.028, 10.542], [5.703, 3.292, 10.64], [3.779, 6.623, 10.639], [0.03, 4.457, 11.251], [1.952, 1.125, 11.251], [5.704, 1.076, 11.61], [3.78, 4.408, 11.61], [0.125, 2.288, 12.783], [-1.798, 5.618, 12.785], [2.477, 1.436, 14.229], [0.554, 4.766, 14.225], [0.331, 0.186, 14.459], [-1.59, 3.516, 14.458], [5.235, 0.803, 14.553], [3.312, 4.136, 14.554], [0.482, 2.507, 16.067], [-1.441, 5.837, 16.065], [3.172, 1.835, 16.642], [1.249, 5.166, 16.641], [3.473, 6.45, 16.742], [5.395, 3.119, 16.741], [4.517, 4.828, 18.298], [6.442, 1.499, 18.298], [4.147, 0.181, 18.258], [2.222, 3.511, 18.26], [-0.476, 4.168, 18.959], [1.45, 0.837, 18.965], [2.406, 5.838, 20.065], [4.326, 2.507, 20.064], [-2.58, 5.182, 20.751], [-0.662, 1.855, 20.748], [1.636, 3.175, 20.755], [-0.276, 6.493, 20.752], [0.654, 4.821, 22.324], [2.575, 1.484, 22.295], [0.295, 0.181, 22.298], [-1.627, 3.513, 22.301], [3.37, 4.176, 22.994], [5.301, 0.841, 22.993], [-1.46, 5.814, 24.141], [0.458, 2.495, 24.14], [1.251, 5.18, 24.792], [3.165, 1.837, 24.731], [5.465, 3.141, 24.798], [3.547, 6.479, 24.8]]}}, {"contact_face": "(101)", "contact_strains_percent": [1.2, 1.0], "area_angstrom2": 89.7, "formula": "Ga36Sc24Si112", "electron_barrier_eV": 0.21, "hole_barrier_eV": 0.91, "interface_energy_J_per_m2": 0.55, "k_mesh": [4, 2, 1], "largest_force_eV_per_angstrom": 0.059, "relaxation_settled": true, "thickest_mixed_layer_angstrom": 0.0, "contact_atoms": 60, "contact_atoms_over_3.6_angstrom_from_the_semiconductors": 36, "structure_from_the_learned_potential": {"lattice_angstrom": [[0.0, 6.662, 0.0], [-13.463, -3.331, 0.0], [1.195, -0.728, 37.192]], "species": ["Ga", "Ga", "Ga", "Ga", "Ga", "Ga", "Ga", "Ga", "Ga", "Ga", "Ga", "Ga", "Sc", "Sc", "Sc", "Sc", "Sc", "Sc", "Si", "Si", "Si", "Si", "Si", "Si", "Si", "Si", "Si", "Si", "Si", "Si", "Si", "Si", "Si", "Si", "Si", "Si", "Si", "Si", "Si", "Si", "Si", "Si", "Si", "Si", "Si", "Si", "Si", "Si", "Si", "Si", "Si", "Si", "Si", "Si", "Si", "Si", "Si", "Si", "Si", "Si", "Si", "Si", "Si", "Si", "Si", "Si", "Si", "Si", "Si", "Si", "Si", "Si", "Si", "Si", "Si", "Si", "Si", "Si", "Si", "Si", "Si", "Si", "Si", "Si", "Si", "Si", "Si", "Si", "Si", "Si", "Si", "Si", "Si", "Si", "Si", "Si", "Si", "Si", "Si", "Si", "Si", "Si", "Si", "Si", "Si", "Si", "Si", "Si", "Si", "Si", "Si", "Si", "Si", "Si", "Si", "Si", "Si", "Si", "Si", "Si", "Si", "Si", "Si", "Si", "Si", "Si", "Si", "Si", "Si", "Si", "Sc", "Sc", "Sc", "Sc", "Sc", "Sc", "Ga", "Ga", "Ga", "Ga", "Ga", "Ga", "Ga", "Ga", "Ga", "Ga", "Ga", "Ga", "Sc", "Sc", "Sc", "Sc", "Sc", "Sc", "Ga", "Ga", "Ga", "Ga", "Ga", "Ga", "Ga", "Ga", "Ga", "Ga", "Ga", "Ga", "Sc", "Sc", "Sc", "Sc", "Sc", "Sc"], "cartesian_positions_angstrom": [[-9.587, -1.576, -15.657], [-0.567, 2.348, -15.55], [-5.174, -1.0, -15.609], [-9.536, 2.263, -15.599], [-0.592, 5.062, -15.557], [-5.069, 1.778, -15.522], [-11.748, -1.594, -14.253], [-11.723, 2.452, -14.228], [-2.721, 4.947, -14.094], [-7.258, 1.585, -14.091], [-2.714, 2.403, -14.02], [-7.29, -1.003, -14.094], [-0.74, 0.42, -13.5], [-9.817, 0.332, -13.501], [-5.374, 3.649, -13.423], [-9.17, 3.693, -13.281], [-4.384, 0.276, -13.252], [-13.452, 0.462, -13.153], [-11.483, 2.186, -11.627], [-1.986, 5.473, -11.542], [-7.603, 2.172, -11.523], [-3.84, 2.221, -11.424], [-5.807, -1.136, -11.414], [-0.04, 2.041, -11.294], [-9.579, -1.179, -11.297], [-11.548, -0.068, -10.687], [0.012, 6.495, -10.627], [-1.922, 3.278, -10.597], [-7.685, -0.008, -10.578], [-9.574, 3.252, -10.577], [-5.751, 3.321, -10.554], [-3.856, -0.035, -10.55], [-11.544, 0.024, -8.299], [-13.449, 3.296, -8.26], [-1.921, 3.355, -8.243], [-7.682, 0.033, -8.231], [-9.61, 3.317, -8.232], [-5.768, 3.349, -8.214], [-3.83, 0.019, -8.215], [-11.54, -2.206, -7.496], [-1.894, 1.125, -7.475], [-7.694, 4.465, -7.466], [-9.621, 1.102, -7.456], [-3.839, 4.455, -7.454], [-13.454, 1.1, -7.453], [-5.761, 1.127, -7.45], [-7.693, 4.442, -5.104], [-3.846, 4.442, -5.104], [-5.77, 1.11, -5.104], [0.0, 4.442, -5.104], [-1.923, 1.11, -5.104], [-9.616, 1.11, -5.104], [-11.539, -2.221, -5.104], [-5.77, -1.11, -4.318], [-1.923, 5.552, -4.318], [-3.846, 2.221, -4.318], [-11.539, 2.221, -4.318], [0.0, 2.221, -4.318], [-7.693, 2.221, -4.318], [-9.616, -1.11, -4.318], [-5.77, -1.11, -1.963], [-1.923, 5.552, -1.963], [-3.846, 2.221, -1.963], [-11.539, 2.221, -1.963], [0.0, 2.221, -1.963], [-7.693, 2.221, -1.963], [-9.616, -1.11, -1.963], [-3.846, 0.0, -1.178], [0.0, 6.662, -1.178], [-1.923, 3.331, -1.178], [-9.616, 3.331, -1.178], [-11.539, 0.0, -1.178], [-5.77, 3.331, -1.178], [-7.693, 0.0, -1.178], [-3.846, 0.0, 1.178], [0.0, 6.662, 1.178], [-1.923, 3.331, 1.178], [-9.616, 3.331, 1.178], [-11.539, 0.0, 1.178], [-5.77, 3.331, 1.178], [-7.693, 0.0, 1.178], [-1.923, 1.11, 1.963], [-11.539, -2.221, 1.963], [0.0, 4.442, 1.963], [-7.693, 4.442, 1.963], [-9.616, 1.11, 1.963], [-3.846, 4.442, 1.963], [-5.77, 1.11, 1.963], [-1.923, 1.11, 4.318], [-11.539, -2.221, 4.318], [0.0, 4.442, 4.318], [-7.693, 4.442, 4.318], [-9.616, 1.11, 4.318], [-3.846, 4.442, 4.318], [-5.77, 1.11, 4.318], [0.0, 2.221, 5.104], [-9.616, -1.11, 5.104], [-11.539, 2.221, 5.104], [-5.77, -1.11, 5.104], [-7.693, 2.221, 5.104], [-1.923, 5.552, 5.104], [-3.846, 2.221, 5.104], [-1.931, 5.531, 7.449], [-3.854, 2.205, 7.452], [-7.702, 2.228, 7.452], [-11.534, 2.228, 7.456], [-13.458, -1.137, 7.467], [-5.797, -1.127, 7.475], [-9.616, -1.13, 7.497], [-3.861, -0.02, 8.211], [-1.923, 3.31, 8.21], [-11.544, 0.016, 8.231], [-0.012, 6.627, 8.234], [-5.773, 3.304, 8.239], [-7.706, 0.032, 8.257], [-9.612, 3.302, 8.301], [-3.839, 0.033, 10.546], [-1.948, 3.342, 10.551], [-11.584, 0.084, 10.578], [-0.013, 0.01, 10.58], [-5.775, 3.384, 10.593], [-7.703, 0.166, 10.623], [-9.613, 3.399, 10.69], [-11.58, -2.149, 11.294], [-7.658, 4.62, 11.285], [-1.893, 1.135, 11.413], [-3.86, 4.442, 11.418], [-0.097, 4.49, 11.521], [-5.707, 1.186, 11.541], [-9.673, 1.14, 11.626], [-7.72, 2.876, 13.152], [-3.333, -0.274, 13.251], [-12.005, -0.364, 13.283], [-2.339, 3.016, 13.417], [-11.364, 3.004, 13.496], [-6.983, -0.419, 13.494], [-0.43, 1.003, 14.093], [-0.455, 5.078, 14.093], [-5.004, 4.263, 14.026], [-4.993, 1.717, 14.088], [-9.458, 0.881, 14.23], [-9.431, -1.738, 14.254], [-2.651, 4.88, 15.522], [-7.126, 1.598, 15.55], [-11.648, 1.067, 15.596], [-2.546, 0.997, 15.607], [-7.154, 4.313, 15.552], [-11.591, -1.756, 15.66], [-0.591, 2.968, 16.46], [-5.091, -0.361, 16.388], [-9.579, 2.954, 16.51], [-4.105, 2.944, 17.085], [-8.628, -0.377, 17.05], [-13.113, 2.99, 17.136], [-2.121, 0.959, 18.076], [-6.595, 4.273, 17.982], [-11.107, 0.958, 18.048], [-6.592, 1.623, 18.005], [-11.113, -1.681, 18.094], [-2.121, 4.978, 17.995], [0.082, 4.31, 19.182], [-4.391, 0.954, 19.196], [-8.861, 4.284, 19.103], [-4.392, 4.973, 19.115], [-8.867, 1.644, 19.14], [0.08, 1.66, 19.21], [-2.406, 2.985, 20.113], [-6.859, -0.388, 20.062], [-11.346, 2.975, 20.146], [-5.933, 2.963, 20.725], [-10.404, -0.352, 20.683], [-1.43, -0.371, 20.798]]}, "structure_relaxed_in_r2scan": {"lattice_angstrom": [[0.0, 6.662, 0.0], [-13.463, -3.331, 0.0], [1.207, -0.698, 37.25]], "species": ["Ga", "Ga", "Ga", "Ga", "Ga", "Ga", "Ga", "Ga", "Ga", "Ga", "Ga", "Ga", "Sc", "Sc", "Sc", "Sc", "Sc", "Sc", "Si", "Si", "Si", "Si", "Si", "Si", "Si", "Si", "Si", "Si", "Si", "Si", "Si", "Si", "Si", "Si", "Si", "Si", "Si", "Si", "Si", "Si", "Si", "Si", "Si", "Si", "Si", "Si", "Si", "Si", "Si", "Si", "Si", "Si", "Si", "Si", "Si", "Si", "Si", "Si", "Si", "Si", "Si", "Si", "Si", "Si", "Si", "Si", "Si", "Si", "Si", "Si", "Si", "Si", "Si", "Si", "Si", "Si", "Si", "Si", "Si", "Si", "Si", "Si", "Si", "Si", "Si", "Si", "Si", "Si", "Si", "Si", "Si", "Si", "Si", "Si", "Si", "Si", "Si", "Si", "Si", "Si", "Si", "Si", "Si", "Si", "Si", "Si", "Si", "Si", "Si", "Si", "Si", "Si", "Si", "Si", "Si", "Si", "Si", "Si", "Si", "Si", "Si", "Si", "Si", "Si", "Si", "Si", "Si", "Si", "Si", "Si", "Sc", "Sc", "Sc", "Sc", "Sc", "Sc", "Ga", "Ga", "Ga", "Ga", "Ga", "Ga", "Ga", "Ga", "Ga", "Ga", "Ga", "Ga", "Sc", "Sc", "Sc", "Sc", "Sc", "Sc", "Ga", "Ga", "Ga", "Ga", "Ga", "Ga", "Ga", "Ga", "Ga", "Ga", "Ga", "Ga", "Sc", "Sc", "Sc", "Sc", "Sc", "Sc"], "cartesian_positions_angstrom": [[-9.556, -1.598, -15.691], [-0.543, 2.33, -15.574], [-5.124, -1.015, -15.617], [-9.529, 2.273, -15.643], [-0.58, 5.046, -15.586], [-5.021, 1.759, -15.523], [-11.729, -1.581, -14.323], [-11.709, 2.415, -14.272], [-2.695, 4.888, -14.103], [-7.253, 1.582, -14.125], [-2.685, 2.326, -14.029], [-7.27, -1.03, -14.131], [-0.63, 0.402, -13.496], [-9.774, 0.312, -13.546], [-5.37, 3.63, -13.386], [-9.23, 3.708, -13.299], [-4.33, 0.229, -13.216], [-13.475, 0.418, -13.191], [-11.515, 2.215, -11.662], [-2.025, 5.492, -11.578], [-7.599, 2.162, -11.562], [-3.841, 2.212, -11.417], [-5.815, -1.154, -11.397], [-0.05, 2.07, -11.25], [-9.594, -1.144, -11.288], [-11.558, -0.035, -10.666], [-0.02, 6.507, -10.616], [-1.951, 3.301, -10.588], [-7.678, -0.007, -10.573], [-9.575, 3.261, -10.592], [-5.758, 3.301, -10.539], [-3.872, -0.037, -10.521], [-11.553, 0.034, -8.286], [-13.458, 3.303, -8.253], [-1.936, 3.365, -8.242], [-7.684, 0.037, -8.231], [-9.615, 3.321, -8.238], [-5.782, 3.35, -8.207], [-3.838, 0.02, -8.198], [-11.544, -2.205, -7.495], [-1.904, 1.13, -7.472], [-7.702, 4.466, -7.465], [-9.623, 1.105, -7.456], [-3.852, 4.453, -7.447], [-13.468, 1.103, -7.447], [-5.768, 1.126, -7.443], [-7.693, 4.442, -5.104], [-3.846, 4.442, -5.104], [-5.77, 1.11, -5.104], [0.0, 4.442, -5.104], [-1.923, 1.11, -5.104], [-9.616, 1.11, -5.104], [-11.539, -2.221, -5.104], [-5.77, -1.11, -4.318], [-1.923, 5.552, -4.318], [-3.846, 2.221, -4.318], [-11.539, 2.221, -4.318], [0.0, 2.221, -4.318], [-7.693, 2.221, -4.318], [-9.616, -1.11, -4.318], [-5.77, -1.11, -1.963], [-1.923, 5.552, -1.963], [-3.846, 2.221, -1.963], [-11.539, 2.221, -1.963], [0.0, 2.221, -1.963], [-7.693, 2.221, -1.963], [-9.616, -1.11, -1.963], [-3.846, 0.0, -1.178], [0.0, 6.662, -1.178], [-1.923, 3.331, -1.178], [-9.616, 3.331, -1.178], [-11.539, 0.0, -1.178], [-5.77, 3.331, -1.178], [-7.693, 0.0, -1.178], [-3.846, 0.0, 1.178], [0.0, 6.662, 1.178], [-1.923, 3.331, 1.178], [-9.616, 3.331, 1.178], [-11.539, 0.0, 1.178], [-5.77, 3.331, 1.178], [-7.693, 0.0, 1.178], [-1.923, 1.11, 1.963], [-11.539, -2.221, 1.963], [0.0, 4.442, 1.963], [-7.693, 4.442, 1.963], [-9.616, 1.11, 1.963], [-3.846, 4.442, 1.963], [-5.77, 1.11, 1.963], [-1.923, 1.11, 4.318], [-11.539, -2.221, 4.318], [0.0, 4.442, 4.318], [-7.693, 4.442, 4.318], [-9.616, 1.11, 4.318], [-3.846, 4.442, 4.318], [-5.77, 1.11, 4.318], [0.0, 2.221, 5.104], [-9.616, -1.11, 5.104], [-11.539, 2.221, 5.104], [-5.77, -1.11, 5.104], [-7.693, 2.221, 5.104], [-1.923, 5.552, 5.104], [-3.846, 2.221, 5.104], [-1.927, 5.532, 7.442], [-3.843, 2.207, 7.445], [-7.69, 2.225, 7.445], [-11.534, 2.224, 7.455], [-13.455, -1.138, 7.464], [-5.79, -1.133, 7.471], [-9.613, -1.129, 7.494], [-3.856, -0.022, 8.194], [-1.913, 3.308, 8.204], [-11.542, 0.008, 8.234], [-0.011, 6.622, 8.229], [-5.76, 3.294, 8.239], [-7.7, 0.024, 8.25], [-9.604, 3.294, 8.284], [-3.826, 0.032, 10.516], [-1.94, 3.358, 10.535], [-11.586, 0.068, 10.587], [-0.02, 0.006, 10.569], [-5.748, 3.355, 10.583], [-7.679, 0.15, 10.611], [-9.603, 3.363, 10.662], [-11.566, -2.189, 11.281], [-7.648, 4.587, 11.243], [-1.883, 1.148, 11.395], [-3.858, 4.446, 11.407], [-0.1, 4.499, 11.556], [-5.674, 1.165, 11.574], [-9.647, 1.111, 11.656], [-7.701, 2.906, 13.18], [-3.382, -0.235, 13.207], [-11.944, -0.386, 13.292], [-2.343, 3.027, 13.379], [-11.4, 3.011, 13.535], [-7.084, -0.406, 13.482], [-0.446, 1.02, 14.115], [-0.461, 5.072, 14.117], [-5.029, 4.333, 14.021], [-5.018, 1.77, 14.091], [-9.467, 0.91, 14.263], [-9.446, -1.759, 14.311], [-2.696, 4.894, 15.511], [-7.135, 1.607, 15.572], [-11.649, 1.05, 15.63], [-2.591, 1.005, 15.603], [-7.171, 4.324, 15.56], [-11.62, -1.743, 15.679], [-0.62, 2.976, 16.492], [-5.102, -0.341, 16.405], [-9.594, 2.961, 16.574], [-4.106, 2.962, 17.111], [-8.665, -0.365, 17.064], [-13.128, 2.991, 17.134], [-2.138, 0.949, 18.081], [-6.577, 4.285, 17.995], [-11.119, 0.965, 18.074], [-6.58, 1.64, 18.02], [-11.137, -1.684, 18.111], [-2.131, 4.985, 17.991], [0.073, 4.309, 19.212], [-4.376, 0.963, 19.241], [-8.832, 4.301, 19.124], [-4.369, 5.001, 19.151], [-8.851, 1.653, 19.159], [0.069, 1.666, 19.237], [-2.401, 2.989, 20.12], [-6.841, -0.372, 20.1], [-11.306, 2.985, 20.169], [-5.89, 2.976, 20.735], [-10.375, -0.341, 20.66], [-1.406, -0.368, 20.828]]}}], "notes_on_the_results": {"notes": ["in 1 of its 2 cells the two crystals have mixed, so the interface isn't abrupt: the barrier there is that of the mixed layer found, and not of the contact's own crystal and face, and the interface energy includes the heat of that reaction, as far as this thin cell and short search let it go", "the search could add or remove atoms at the chemical potentials given, as if from a reservoir, and the interface energy includes what that gained; had the two crystals been their only source, with pure elements left over, the same cells would give 1.08 J/m², or less if those elements reacted in turn"]}, "run_times": ["structure search with the learned potential PET-MAD, 4 runs (107 to 216 atoms): 546 to 979 s each on 16 vCPUs (AMD EPYC, Intel Xeon).", "r²SCAN relaxation in our DFT code, 2 runs (107 to 172 atoms): 73 to 205 s each on 16 vCPUs (AMD EPYC, Intel Xeon).", "r²SCAN single point in our DFT code (107 atoms): 210 s on 16 vCPUs (AMD EPYC).", "r²SCAN single point in our DFT code (172 atoms): 146 s on 16 vCPUs (AMD EPYC)."]}